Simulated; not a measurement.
{"formula": "LaNiGe", "space_group": "I4_1md", "property": "orbital make-up of the electronic states", "method": {"name": "r²SCAN, with Löwdin's projections of the states", "program": "our DFT code", "known_error": "In our tests on 61 crystals, our DFT code and VASP agreed within 0.05 eV on a centre and 1 point on a share nine times in ten, but another choice of orbitals often changes a share by 10 to 60% of itself, and typically moves a centre by 0.1 eV, or by 0.3 for an early metal's d and 0.7 for a metal's p."}, "notes": ["Our DFT code projects the states on free atoms' orbitals, made orthogonal by Löwdin's method, and our own script averages over energy, so counts and shares are approximate.", "A shell's centre is the mean energy of the middle 80% of its filled states, over all its element's atoms, and its marks are the means around their 10% and 90% points. Its count includes its share of the bonds, so a formally empty shell has one too.", "Energies are from the Fermi level, and states are counted down to −12 eV, or −17 for La 5d, Ge 4s and Ge 4p. A shell may have gaps between its marks, so its centre is a mean and needn't be a level. Weight in a distant band can pull a mark far out, and the centre too.", "Densities of states are of both spins, and are converged to about 5%, except beside narrow peaks and in dips. Those at the Fermi level are averaged over about 0.1 eV, so beside a steep edge they take in its tail.", "The rest of the states lies in shells that aren't named, such as most elements' outer s, or in no orbital, as between the atoms. Most metals' empty p shells aren't projected on, so their neighbours' counts and shares take in part of that weight.", "The d shell of La is wide enough to take in part of the neighbours' states, so its weight in the filled states and at the Fermi level can be too high.", "The f shell of La is empty in the free atom, so its count is mixed in from other states, and its weight in the filled states and at the Fermi level depends much on the projection."], "values": {"filled_shells": {"La 5d": {"electrons_per_atom": 2.1, "centre_eV": -2.37, "lower_mark_eV": -7.2, "upper_mark_eV": -0.4}, "La 4f": {"electrons_per_atom": 0.2, "centre_eV": -1.49, "lower_mark_eV": -4.2, "upper_mark_eV": -0.3}, "Ni 3d": {"electrons_per_atom": 8.9, "centre_eV": -1.77, "lower_mark_eV": -2.8, "upper_mark_eV": -0.8}, "Ge 4s": {"electrons_per_atom": 1.4, "centre_eV": -8.52, "lower_mark_eV": -9.0, "upper_mark_eV": -6.0}, "Ge 4p": {"electrons_per_atom": 3.1, "centre_eV": -2.39, "lower_mark_eV": -4.3, "upper_mark_eV": -0.5}}, "states_at_the_fermi_level_per_eV_per_atom": 0.75, "mean_states_per_eV_per_atom_in_ranges_from_the_fermi_level": {"−1.5 to 0 eV": 1.03, "−0.3 to 0 eV": 0.64, "0 to 0.3 eV": 0.71, "0 to 1.5 eV": 0.63}, "shares_at_the_fermi_level_percent": {"Ge 4p": 30, "Ni 3d": 30, "La 5d": 29, "La 4f": 4, "Ge 4s": 1, "the rest": 6}, "states_at_the_fermi_level_per_eV_per_atom_of_its_element": {"La 5d": 0.66, "La 4f": 0.088, "Ni 3d": 0.68, "Ge 4s": 0.012, "Ge 4p": 0.69}}, "structure": {"cell": {"a": 4.215, "c": 14.263}, "sites": [["La", "4a", 0, 0, 0], ["Ni", "4a", 0, 0, 0.4113], ["Ge", "4a", 0, 0, 0.5801]], "relaxed_in": "r²SCAN", "starting_structure": "a calculated one, made by putting other elements into a structure from the Materials Project or the Crystallography Open Database and relaxing it with the learned potential PET-OMat"}, "ground_state": {"method": "r²SCAN", "program": "our DFT code", "energy_above_hull_meV_per_atom": 0, "magnetic_order": "none"}, "notes_on_the_results": {"notes": ["Within 1.5 eV of the Fermi level the density of states, per eV and atom and averaged over about 0.1 eV, is highest (2.77) at the lower end of that range. Within 1.5 eV of the Fermi level it is lowest (0.34) at the upper end of that range."]}, "run_times": {"this_property": ["Our DFT code, r²SCAN single point with density of states (6 atoms, 9×9×9 k-mesh, 16×16×16 k-mesh for the density of states): 21 s on 16 vCPUs (AMD EPYC)."]}}